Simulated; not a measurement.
{"material": "amorphous Ga₇₀Ge₃₀ oxide", "nominal_atomic_percent": {"Ga": 26.42, "Ge": 11.32, "O": 62.26}, "how_its_cells_were_made": "The learned potential PET-MAD-S 1.6 cooled 6 melts of about 98 atoms (starting temperature 3000 to 3800 K) at 66 to 83 K/ps, with its pressure corrected to DFT's, to 45% of their starting temperature, and then to 300 K in a few ps. VASP, in r²SCAN+rVV10 without spin, then relaxed each glass's atoms and volume at 0 K. Springs kept the hot anions from pairing. So fast a quench leaves more disorder than a real glass has, and the composition may really crystallise or unmix.", "cell": "Number 5 of 6. One cell's values scatter about the glass's.", "atoms_in_the_cell": {"Ga": 26, "Ge": 12, "O": 63}, "structure": {"method": "A learned potential's quench, last relaxed in r²SCAN+rVV10 by our DFT code.", "cubic_cell_side_angstrom": 10.653, "positions_angstrom": {"Ga": [[9.68, 2.39, 8.47], [3.25, 2.44, 8.87], [6.12, 6.82, 5.57], [8.79, 8.7, 4.21], [5.72, 4.53, 1.38], [8.73, 6.05, 10.28], [6.42, 3.25, 9.09], [9.22, 2.69, 5.38], [7.06, 7.54, 2.17], [4.97, 3.86, 4.59], [6.63, 10.63, 1.29], [4.52, 4.84, 7.25], [5.38, 10.41, 8.68], [10.26, 9.98, 8.6], [7.88, 8.32, 8.02], [8.29, 3.02, 1.09], [4.73, 1.76, 6.58], [1.3, 4.64, 7.77], [2.95, 5.65, 10.55], [4.41, 7.95, 1.01], [3.11, 3.4, 1.81], [0.28, 3.79, 0.09], [7.85, 5.18, 3.83], [1.34, 1.4, 6.29], [0.74, 8.69, 5.62], [5.66, 6.81, 8.89]], "Ge": [[3.57, 0.31, 0.32], [2.41, 9.34, 7.83], [9.73, 8.21, 1.18], [0.21, 0.67, 3.64], [4.57, 0.98, 3.27], [9.87, 0.63, 0.64], [2.0, 4.45, 4.59], [9.33, 6.17, 6.23], [7.53, 0.2, 6.31], [0.55, 7.34, 8.73], [1.74, 7.13, 2.9], [3.8, 8.88, 4.81]], "O": [[0.3, 0.14, 1.97], [3.56, 4.94, 5.26], [5.77, 6.36, 1.56], [6.13, 8.73, 8.49], [4.78, 3.75, 2.77], [1.26, 8.96, 9.25], [3.01, 6.81, 1.75], [8.37, 10.28, 7.79], [1.14, 5.79, 3.83], [7.53, 6.91, 9.29], [7.76, 6.9, 6.63], [5.37, 0.3, 10.53], [9.17, 4.35, 10.53], [6.29, 5.16, 4.75], [10.33, 7.04, 10.32], [8.56, 9.07, 2.39], [6.22, 0.9, 2.79], [2.11, 3.26, 3.35], [7.68, 1.75, 5.58], [9.62, 9.55, 0.01], [9.84, 2.07, 3.79], [7.52, 9.42, 5.33], [3.23, 9.41, 0.96], [3.61, 1.46, 1.83], [5.39, 3.46, 6.43], [1.13, 3.94, 6.03], [9.77, 8.27, 8.01], [1.66, 0.86, 4.59], [8.56, 6.83, 1.3], [0.96, 10.29, 7.09], [10.01, 7.46, 5.23], [8.12, 1.01, 0.86], [10.28, 9.86, 4.59], [0.54, 3.39, 8.93], [3.95, 10.05, 3.58], [2.15, 8.22, 4.33], [10.34, 5.79, 7.62], [1.68, 4.54, 0.87], [5.83, 0.28, 6.9], [1.73, 6.04, 9.08], [2.52, 1.55, 10.25], [6.04, 8.87, 1.39], [0.37, 7.98, 2.31], [2.92, 1.68, 7.16], [5.05, 2.01, 8.62], [10.25, 1.94, 6.74], [10.26, 0.93, 9.51], [4.19, 7.04, 10.03], [10.12, 2.42, 1.02], [3.07, 4.17, 8.23], [6.64, 3.31, 0.28], [4.07, 4.23, 0.38], [4.99, 6.64, 7.07], [7.97, 2.78, 8.31], [1.6, 7.79, 7.08], [3.57, 10.11, 8.9], [7.71, 7.06, 3.88], [9.04, 4.67, 5.25], [3.49, 9.54, 6.38], [5.06, 7.78, 4.46], [5.69, 4.9, 8.78], [7.67, 4.13, 2.43], [4.46, 1.95, 4.71]]}}, "density": {"method": "The volume that VASP's r²SCAN+rVV10 gave after the learned potential's quench.", "known_error": "It was 4% from the measured density (root mean square) in 45 oxide glasses and dense films.", "g_per_cm3": 5.07}, "thermal_conductivity": {"method": "Calculated by the harmonic theory of Allen and Feldman, in r²SCAN+rVV10 without spin, by our plane-wave PAW DFT code. That relaxed the cell's atoms again at its volume, to 0.003 eV/Å, and found its force constants by perturbation theory, at 500 eV and Γ. They were interpolated to 4×4×4 wavevectors, with the long-ranged forces of the Born charges. A mode's diffusivity sums its couplings to the others by the heat flux, and we gave that sum's delta function a Gaussian's standard deviation of 1.1 meV, which is four spacings of the lower half of the modes. The modes have Bose–Einstein statistics, and the structure is frozen at every temperature. Anharmonicity, the long free paths of sound waves, any electrons' heat and a film's interfaces are left out.", "known_error": "It usually reads low, and it failed its check on films. For about 55 bulk oxide glasses at room temperature, it gave a median 0.8 of the measured value, and 0.65 to 1.1 for eight in ten. About a quarter of those were measured as diffusivities, which we multiplied by our own heat capacities. For 19 oxide and nitride films the median was 0.8 too, but that range was 0.5 to 1.6, and it predicted the changes between one laboratory's films no better than assuming none. In–Zn and In–Ga–Zn oxides read 0.45 to 0.75, and no oxide of Hf or Zr could be checked. Other temperatures are nearly unchecked, and the cold values can be much lower still, as Si₃N₄'s was at 100 K.", "at_300_k_w_per_m_k": 0.816, "along_x_y_and_z_at_300_k_w_per_m_k": [0.818, 0.832, 0.797], "by_temperature_w_per_m_k": {"100 K": 0.456, "150 K": 0.605, "200 K": 0.701, "250 K": 0.768, "300 K": 0.816, "400 K": 0.876, "500 K": 0.909, "600 K": 0.93}}, "dielectric_response": {"method": "Perturbation theory in r²SCAN+rVV10 by our DFT code, on a shifted 2×2×2 mesh, with the ions' part from the harmonic modes at Γ. One soft mode can dominate that part in a cell.", "known_error": "These weren't themselves checked against measurements. In 356 oxide cells both constants were a median 2% above those of a method in VASP, whose static constant erred by about 25% against measured oxides. That one was 1.6 to 1.8 times too high for five of nine films with much La or Zr, and only 0.4 to 0.6 of the four highest measured constants, those of Nb₂O₅, SrTa₂O₆, LaLuO₃ and a bismuth borate.", "electronic_dielectric_constant": 3.48, "static_dielectric_constant": 10.9, "mean_born_charges_e": {"Ga": 3.0, "Ge": 3.54, "O": -1.91}}, "run_times": ["r²SCAN+rVV10 relaxation, perturbation theory with a field and Allen–Feldman sums in our DFT code (101 atoms): 565 s on 16 vCPUs (AMD EPYC)."]}